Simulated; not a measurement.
{"formula": "BeCl2", "space_group": "Ibam", "property": "point defect", "of": {"defect": "Be vacancy"}, "method": {"name": "r²SCAN+rVV10 supercell at one k-point, searched from several starting structures in PBEsol, corrected for its size, and set against HSE06's band edges", "program": "VASP 6.6.1, with our DFT code for the band edges and the permittivity, and pydefect 0.10.1 for the correction", "known_error": "This sort of defect wasn't checked systematically, but donors' levels deeper than 0.1 eV were 0.4 eV from measured ones on average, and anion vacancies' 0.6 eV, and localised holes were up to 0.8 eV too deep; formation energies were 0.5 eV off for Schottky and Frenkel pairs, nearly all in halides, and a like calculation of neutral oxygen vacancies was 0.8 eV off."}, "notes": ["Charges from +2 to −2 were calculated, in a supercell of 48 atoms whose images lie 10.4 Å apart. There, at one mean-value k-point, away from Γ, VASP relaxed 32 defect structures with PBEsol, and then, with r²SCAN+rVV10, the best at each charge that the defect held. A relaxation stops, often at its first step in the second functional, once it is predicted to gain under 4 meV more in the first or 8 meV in the second, and that gain is counted. One that runs out of steps may have up to 50 meV left. The size correction (after Kumagai and Oba) uses a static permittivity of 3.0 to 4.8 by axis.", "At a charge of 0 or above, the vacancy's holes can bond the anions around it in many ways. So further starting structures brought those anions together, or moved one towards the empty site. The most promising new structures, if any, were also relaxed in r²SCAN+rVV10, and count where it finds them clearly lower. A still lower one isn't ruled out.", "The remaining notes are on the crystal's structure and ground state.", "A real form can lie above another if it is made at high pressure or temperature. DFT can also misrank two forms, as r²SCAN puts rutile above anatase, and hcp Co above bcc.", "The gap of a halide in r²SCAN+rVV10 is typically 25 to 35% too narrow, by our tests."], "caution": "Some of these results are doubtful; see the notes after them.", "structure": {"cell": {"a": 5.155, "b": 9.693, "c": 5.204}, "sites": [["Be", "4a", 0, 0, 0.25], ["Cl", "8j", 0.2129, 0.1135, 0]], "relaxed_in": "r²SCAN+rVV10", "starting_structure": "a measured one from the Crystallography Open Database"}, "values": {"host_band_gap_eV": 7.85, "stable_charges": [1, 0, -1, -2], "transition_levels": [{"charges": "+1/0", "above_valence_band_eV": 0.47, "below_conduction_band_eV": 7.38}, {"charges": "0/-1", "above_valence_band_eV": null, "below_conduction_band_eV": null}, {"charges": "-1/-2", "above_valence_band_eV": 4.41, "below_conduction_band_eV": 3.44, "kind": "hole localised at the defect"}], "formation_energy_with_fermi_level_at_valence_band_top_eV": {"+2": 3.21, "+1": 2.93, "0": 3.4, "-1": 5.16, "-2": 9.57}, "formation_energy_with_fermi_level_in_mid_gap_eV": 1.23, "growth_for_these_energies": {"favours_the_defect": "most", "chemical_potentials_from_elements_at_0_K_eV": {"Be": -2.67}, "in_equilibrium_with": ["Cl₂ gas at 1000 K and 1 bar"]}, "opposite_growth": {"chemical_potentials_from_elements_at_0_K_eV": {"Be": 0.0}, "in_equilibrium_with": ["elemental Be"], "adds_to_formation_energy_eV": 2.67}, "unpaired_electrons": {"+1": 1, "0": 0, "-1": 1, "-2": 0}, "capture_of_a_carrier": {"charge_before": -1, "captures": "electron", "zero_phonon_line_eV": 3.44, "relaxation_energy_eV": 1.23, "mean_phonon_energy_meV": 41, "huang_rhys_factor": 29.8, "classical_barrier_to_nonradiative_capture_eV": 0.99, "emission_peak_if_radiative_eV": 2.21, "emission_width_at_300_K_eV": 0.65}}, "ground_state": {"method": "r²SCAN+rVV10", "program": "our DFT code", "energy_above_hull_meV_per_atom": 16, "magnetic_order": "none"}, "notes_on_the_results": {"notes": ["Aligned by the mean electrostatic potential, HSE06's valence-band top lies 0.63 eV below r²SCAN+rVV10's, and its conduction-band bottom 0.21 eV above r²SCAN+rVV10's, whose gap is 7.01 eV with the supercell's settings. Unless it is said below, a deep level stays put while those edges move, so its depth changes by that edge's shift.", "The level (0/−1) isn't settled, since if the localised hole comes out too deep, it comes out too near the valence band. The crossing (0/−2) doesn't depend on that, and lies 3.08 eV above the valence-band top. At the level (−1/−2) the hole is localised on a pair of Cl that were 3.39 Å apart. Its energy is taken from the orbital that it empties, in the distorted cell with that orbital filled, since r²SCAN would spread it out, and moves with the valence-band top from r²SCAN to HSE06.", "At a charge of −2, its 4 nearest Cl (at first 2.03 Å away) move about 0.25 Å outwards. At a charge of 0, its 4 nearest Cl (at first 2.03 Å away) move by up to 0.4 Å outwards and 0.5 Å inwards, and two Cl have formed a bond of 1.97 Å. At a charge of +1, with one unpaired electron and 75% of the atoms' spin on two Cl, one Cl atom nearby moves 2.8 Å, into the empty site, and then has 2 Cl at 2.15 to 2.40 Å. At a charge of −1 the defect has the localised hole. It is shared by two Cl, which close from 3.39 to 2.73 Å and hold 49% of its orbital each.", "At a charge of +2 it or the atoms near it can rearrange, but the best such structure that was found misses being stable by 0.28 eV where it comes nearest: one Cl atom nearby moves 2.6 Å, into the empty site, and then has 2 Cl at 2.21 to 2.37 Å, while one other Cl atom moves 1.6 Å, and 5 atoms have between them formed 3 Cl–Cl bonds of 2.02 to 2.37 Å.", "At a charge of −1 the defect can capture an electron from the conduction-band bottom, which frees 3.44 eV. The atoms then move, by 3.6 amu^½ Å in mass-weighted distance, and give 1.23 eV to phonons, so the emission peaks at 2.21 eV. Of that relaxation, 0.19 eV is the correction for the cell's size, mostly for the ions' polarisation beyond it. The motion and its forces are only those within the cell. By the forces that set off that motion, the phonons' mean energy is 41 meV, and so the Huang–Rhys factor is 30. That makes the band 0.53 eV wide at half its height in the cold, and 0.65 eV at 300 K. The two states' parabolas cross 0.99 eV up, which is the classical barrier to capture without light. Any error in HSE06's gap passes into these energies. Stiff modes rule the phonons' mean energy, so the Huang–Rhys factor is a lower bound. The electron is taken from its band's edge, though by this method it first traps itself in this crystal, by 0.83 eV, which would lower the zero-phonon line by as much. In our tests in GaN, this method's emission peaks were 0.15 to 0.9 eV too low.", "By this method a hole also traps itself in the perfect crystal, by 0.55 eV, so no more than the rest of its depth binds it to the defect.", "These numbers aren't settled, and are only for information. Counted from the valence-band top, the runs put the level (0/−1) at 1.75 eV.", "Cl₂ is taken as no richer than at 1000 K and 1 bar, and all else is at 0 K. With the Fermi level less than 3.07 eV below the conduction-band bottom its energy is below zero, so it would form until it had pushed the Fermi level back.", "The size correction reaches 2.5 eV, so the energy at a charge of +2 and −2 is less sure. The level (+1/0) lies inside r²SCAN's own valence band, and would leave the gap if it moved with that edge to HSE06's. The charge −1 may not be stable, since its hole moves with a band edge that may lie far beyond HSE06's. By this method, the last hole at a charge of +1 is bound hardly more deeply, if at all, than one that traps itself in the perfect crystal, which gains 0.55 eV with its self-interaction avoided. So it may belong or pass to the host, and that charge may not be stable. Only the nearest neighbours are listed, so longer bonds may be left out. HSE06 often makes so wide a gap too narrow, by a few tenths of an eV or, in the widest, by over 2 eV, so levels may lie further from one edge or both than is given, and one just inside the true gap may be missed. The edges' error also passes into the formation energies of charged states, and of those with a shallow or localised carrier.", "The remaining notes are on the crystal's structure and ground state.", "The crystal lies 16 meV per atom above another structure of this formula, a measured one (COD 1526854) in space group I4_1/acd."]}, "run_times": {"this_property": ["Our DFT code, r²SCAN single point, 2 runs (6 atoms): 5 s (75 k-points) and 6 s (300 k-points) on 4 vCPUs (AMD EPYC).", "Our DFT code, r²SCAN single point with band energies, 2 runs (6 atoms, 75 k-points): 5 s (bands at 11 k-points) and 6 s (bands at 96 k-points) on 4 vCPUs (AMD EPYC).", "Our DFT code, HSE06 single point with band energies (6 atoms, 48 k-points, bands at 2 k-points): 14 s on 16 vCPUs (Intel Xeon).", "Our DFT code, r²SCAN single point with band energies (6 atoms, 128 k-points, bands at 4 k-points): 6 s on 4 vCPUs (Intel Xeon).", "Our DFT code, r²SCAN DFPT Γ-point phonons, permittivity and Born charges with their ground state (6 atoms, 75 k-points, further k-points of its own for the field's response): 11 s on 4 vCPUs (AMD EPYC).", "pydefect, finite-size charge corrections, 32 runs: 2 to 4 s each on 4 vCPUs, summing to 77 s.", "Its runs, timed or not, include those on the perfect crystal, and any on an element, but not those behind its hull of competing phases."]}}